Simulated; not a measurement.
{"formula": "ZrFe4Al8", "space_group": "I4/mmm", "property": "surface energy and work function", "of": {"face": "(1 0 1)", "terminations": ["ZrFe2Al2, with Al at 1.22 Å beneath it as cut", "Al, with Al at 0.23 Å and Fe2Al2 at 0.93 Å beneath it as cut"]}, "method": {"name": "r²SCAN on a slab", "program": "dft", "known_error": "In our r²SCAN tests on four faces of Fe and Ni, work functions were 0.25 to 1.0 eV too low, and Fe's mean surface energy matched measurement; other magnets' are untested."}, "notes": ["The slab was started in the crystal's magnetic order, and no other was tried at the face.", "The surface stress is rough: in our test on one face of a metal, it went from 0.8 to 1.9 N/m with the mesh and the thickness.", "The moments are sizes, for each element's outermost atoms, however deep those lie. Each is within a sphere whose radius is about 0.4 of its atom's shortest bond, so a change in that bond at the face changes the value by that alone.", "The cut breaks 23.4 Al–Al (2.69 to 3.16 Å), 18.7 Fe–Al (2.50 to 2.60 Å), 11.7 Zr–Al (2.91 to 3.10 Å), 4.7 Fe–Fe (2.48 Å) and 4.7 Zr–Fe (3.28 Å) bonds per nm², for the two new faces together.", "The slab's two sides differ, so its energy and stress are their means, and any pair of numbers is in the order of the terminations.", "The slab is bare and stoichiometric. A learned potential (PET-OMat) chose its cut and starting positions, from which r²SCAN relaxed it, with its middle held. A reconstruction may have been missed, and no other thickness was tried.", "The remaining notes are on the crystal's structure and ground state.", "r²SCAN can give a metal moments that are too large, or that the real one lacks, and can choose the wrong order."], "values": {"mean_surface_energy_J_per_m2": 1.98, "work_function_eV": [4.25, 4.22], "mean_tensile_surface_stress_averaged_over_directions_N_per_m": 0.8, "outer_atoms_move_out_from_slab_middle_A": [{"Al": 0.03, "Zr": -0.22, "Fe": 0.01}, {"Al": -0.09}], "moment_within_spheres_of_topmost_atoms_μB": [{"Fe": 2.73}, {"Fe": 2.23}], "their_moment_within_spheres_in_the_crystal_μB": [{"Fe": 1.89}, {"Fe": 1.89}]}, "structure": {"cell": {"a": 8.604, "c": 4.952}, "sites": [["Zr", "2a", 0, 0, 0], ["Fe", "8f", 0.25, 0.25, 0.25], ["Al", "8i", 0.3381, 0, 0], ["Al", "8j", 0.2838, 0.5, 0]], "relaxed_in": "r²SCAN", "starting_structure": "a calculated one from the Materials Project", "slab": {"atoms": 39, "thickness_A": 12.9, "surface_cell": {"a": 6.57, "b": 6.57, "gamma": 81.8}}}, "ground_state": {"method": "r²SCAN", "program": "dft", "energy_above_hull_meV_per_atom": 0, "magnetic_order": "ferromagnetic"}, "notes_on_the_results": {"notes": ["Another cut of this face gives 1.94 J/m², as the mean of its two sides."]}, "run_times": {"this_property": ["The learned potential PET-OMat, first guess at the structure, which DFT may not use (13 atoms): 10 s on 4 vCPUs (AMD EPYC).", "The learned potential PET-OMat, screening and relaxations of candidate slabs, 3 runs (at most 96 atoms): from 83 s (1 face) to 3.8 min (12 faces) on 16 vCPUs (AMD EPYC), summing to 6.6 min.", "r²SCAN relaxation in a fixed cell, 5 runs (spin-polarised, cell with vacuum): from 82 s (52 atoms, 24 k-points, 5 steps) to 3.4 min (39 atoms, 36 k-points, 6 steps) on 16 vCPUs, summing to 11 min.", "r²SCAN single point, 9 runs (spin-polarised): from 22 s (13 atoms, 11×11×11 k-mesh) to 5.8 min (39 atoms, 81 k-points, cell with vacuum) on 16 vCPUs, summing to 17 min.", "Together these used 9.2 vCPU-hours.", "These runs were for 5 cuts of its faces together."]}}